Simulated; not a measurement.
{"formula": "ZnP3O9", "space_group": "Cc", "property": "Bader charges", "method": {"name": "r²SCAN, with Bader's analysis of the density", "program": "our DFT code", "known_error": "In our tests on over 100 crystals, our DFT code's and VASP's mean charges of an element differed by 0.01 e in the median, and by about 0.3 e at most, in perchlorates, where our DFT code's match a calculation with all the electrons."}, "notes": ["Sites are numbered by element in the order of the structure's list, and are given only where an element's atoms differ by 0.05 e or more.", "A Bader charge is not an oxidation state: in a salt it's usually smaller, and in an alloy it also counts how the atoms share the space.", "Our own script averages the atoms' charges, and gives any maximum of the density on a bond between two like atoms of a non-metal or metalloid to those atoms.", "Electrons between the atoms, as in an electride, count as an atom's unless the density has a maximum there.", "The remaining notes are on the crystal's structure and ground state.", "r²SCAN can give a metal moments that are too large, or that the real one lacks, and can choose the wrong order."], "caution": "The crystal's structure or ground state is in some doubt; see the notes after the results.", "structure": {"cell": {"a": 13.198, "b": 6.543, "c": 9.442, "beta": 127.51}, "sites": [["Zn", "4a", 0, 0.2331, 0], ["P", "4a", 0.1394, 0.4147, 0.825], ["P", "4a", 0.2567, 0.0624, 0.7701], ["P", "4a", 0.3579, 0.3951, 0.6727], ["O", "4a", 0.0363, 0.3422, 0.8331], ["O", "4a", 0.096, 0.4877, 0.1527], ["O", "4a", 0.1347, 0.0073, 0.1012], ["O", "4a", 0.2273, 0.4248, 0.4787], ["O", "4a", 0.2359, 0.2346, 0.8709], ["O", "4a", 0.3379, 0.1748, 0.7206], ["O", "4a", 0.3402, 0.0935, 0.4083], ["O", "4a", 0.3644, 0.4504, 0.2943], ["O", "4a", 0.4698, 0.3875, 0.6708]], "relaxed_in": "r²SCAN", "starting_structure": "a calculated one from the Alexandria database"}, "values": {"mean_charges_e": {"Zn": 1.57, "P": 3.89, "O": -1.47}, "charges_of_unlike_sites_e": {"O1": -1.42, "O2": -1.38, "O3": -1.45, "O4": -1.58, "O5": -1.59, "O6": -1.59, "O7": -1.42, "O8": -1.4, "O9": -1.42}, "mean_basin_volumes_Å3": {"Zn": 8.3, "P": 2.9, "O": 16.0}}, "ground_state": {"method": "r²SCAN", "program": "our DFT code", "energy_above_hull_meV_per_atom": 98, "magnetic_order": "ferromagnetic"}, "notes_on_the_results": {"notes": ["The remaining notes are on the crystal's structure and ground state.", "The ground state's Fermi level lies about 0.3 eV below a gap of about 5.8 eV, with 2 holes between them for every 26 atoms. The crystal's carriers and moments are those of holes in its anions' p bands. A functional without exact exchange spreads such holes too far, and so can a hybrid on the same symmetric structure. A real crystal would probably trap them, on single anions or in bonds between two, and not be a magnetic metal."]}, "run_times": {"this_property": ["Our DFT code, r²SCAN single point with Bader charges (26 atoms, 288 k-points, spin-polarised): 2.3 min on 16 vCPUs (AMD EPYC)."]}}